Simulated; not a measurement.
{"formula": "CdFeCl14", "space_group": "P1", "property": "relaxed structure and formation energy", "method": {"name": "r²SCAN+rVV10", "program": "dft", "known_error": "On crystals of molecules or chains in our tests, it missed measured formation enthalpies by 0.07 eV per atom and volumes by 3% on average. Its competing phases and elements may have used any of our builds. Put on one zero, their energies agreed within 0.13 meV per atom in nine of ten, but about one magnetic run in fifty ended in another state."}, "notes": ["DFT took every step of the relaxation. No distortion of lower symmetry was looked for, except any that an order of spins or orbitals brings, so the crystal may be unstable against one.", "The hull is built from a list of measured and predicted phases of these elements, in the same method. Most of those were relaxed by a learned potential and then loosely by DFT, which in a few left the potential's cell as it was.", "In our tests the cohesive energies of 22 transition metals missed by 0.4 eV per atom on average, and a compound carries its elements' errors in proportion.", "The cohesive energy is relative to free atoms, and not to free molecules.", "A label such as Cl1 counts that element's sites, in the structure's order.", "Our list of phases has no other structure of this formula, so none was compared.", "DFT overbinds the Cl₃⁻ ion. In our test of the free ion, Cl⁻ and Cl₂ bind by 1.07 eV in CCSD(T), but by 1.50 in r²SCAN and 1.29 in HSE06. So a crystal that holds it can seem more stable than it is, by about that difference for each ion. In our tests on three salts of Br₃⁻ and I₃⁻, which are measured from the solid halogens, r²SCAN and HSE06 differed by under 0.1 eV, against 0.6 to 0.7 for those of F₃⁻.", "Its gap is called direct or indirect in the zone of the magnetic cell, which is twice as large as the crystal's primitive cell and folds its bands.", "Without a U, the gap in r²SCAN+rVV10 of a compound with moments on an open d shell can be several times too narrow.", "r²SCAN+rVV10 can choose the wrong magnetic order, or give one to a crystal that really has none."], "caution": "Some of these results are doubtful; see the notes after them.", "structure": {"cell": {"a": 6.924, "b": 7.142, "c": 10.941, "alpha": 72.89, "beta": 75.07, "gamma": 62.04}, "sites": [["Cd", "1a", 0, 0, 0], ["Fe", "1a", 0.2567, 0.7554, 0.7411], ["Cl", "1a", 0.1128, 0.4737, 0.5349], ["Cl", "1a", 0.219, 0.1978, 0.101], ["Cl", "1a", 0.3764, 0.8927, 0.8511], ["Cl", "1a", 0.4328, 0.4043, 0.7737], ["Cl", "1a", 0.2722, 0.9141, 0.5403], ["Cl", "1a", 0.516, 0.5532, 0.3868], ["Cl", "1a", 0.5261, 1.0036, 0.1502], ["Cl", "1a", 0.6364, 0.4556, 0.2132], ["Cl", "1a", 0.7901, 0.3869, 0.9813], ["Cl", "1a", 0.819, 0.9577, 0.3892], ["Cl", "1a", 0.6863, 0.093, 0.5471], ["Cl", "1a", 0.8416, 0.4446, 0.6431], ["Cl", "1a", 0.9938, 0.7389, 0.2002], ["Cl", "1a", 0.9061, 0.855, 0.8374]], "relaxed_in": "r²SCAN+rVV10", "before_relaxation": {"source": "a calculated one from the Alexandria database", "space_group": "P1", "cell": {"a": 7.389, "b": 8.975, "c": 10.741, "alpha": 76.1, "beta": 70.35, "gamma": 66.68}, "sites": [["Cd", "1a", 0, 0, 0], ["Fe", "1a", 0.215, 0.7341, 0.6767], ["Cl", "1a", 0.0917, 0.4452, 0.3991], ["Cl", "1a", 0.2582, 0.113, 0.0259], ["Cl", "1a", 0.297, 0.8828, 0.7705], ["Cl", "1a", 0.305, 0.4993, 0.7857], ["Cl", "1a", 0.3442, 0.7975, 0.4713], ["Cl", "1a", 0.376, 0.5722, 0.2381], ["Cl", "1a", 0.5523, 0.9353, 0.051], ["Cl", "1a", 0.5735, 0.4279, 0.0853], ["Cl", "1a", 0.8149, 0.2647, 0.8931], ["Cl", "1a", 0.8352, 0.9777, 0.2882], ["Cl", "1a", 0.8409, 0.1469, 0.384], ["Cl", "1a", 0.8541, 0.3714, 0.5214], ["Cl", "1a", 0.8918, 0.7572, 0.0763], ["Cl", "1a", 0.9077, 0.7763, 0.6866]]}}, "values": {"formation_energy_eV_per_atom": -0.577, "energy_above_hull_meV_per_atom": 96, "cohesive_energy_eV_per_atom": 2.12, "band_gap_eV": 0.29, "gap_is_direct": false, "least_direct_gap_eV": 0.3, "density_g_per_cm3": 2.44, "volume_Å3_per_atom": 28.26, "magnetic_order": "antiferromagnetic", "kind_of_order_is_decided_in_this_method": true, "net_moment_μB_per_formula_unit": 0.0, "dimensions_of_bonding": 0, "is_polar": true, "nearest_neighbours_Å": {"Cl–Cl": 2.01, "Fe–Cl": 2.16, "Cd–Cl": 2.42}, "neighbours": {"Cd": "6 Cl (4 at 2.42 to 2.64 and 2 at 3.05 to 3.26 Å)", "Fe": "4 Cl at 2.16 to 2.25 Å [FeCl₄ tetrahedron, angles 100 to 114°]", "Cl1, Cl6, Cl11 and Cl12": "1 Cl at 2.01 to 2.05 Å", "Cl2 and Cl7": "1 Cl at 2.03 Å and 1 Cd at 3.05 to 3.26 Å (Cl–Cl–Cd 118 to 129°)", "Cl3 and Cl14": "1 Fe at 2.24 to 2.25 Å and 1 Cd at 2.59 to 2.64 Å (Fe–Cl–Cd 88 to 89°)", "Cl4 and Cl5": "1 Fe at 2.16 to 2.18 Å", "Cl8 and Cl10": "2 Cl (1 at 2.02 to 2.05 and 1 at 2.58 to 2.65 Å) (172 to 173° apart)", "Cl9 and Cl13": "1 Cd at 2.42 to 2.43 Å and 1 Cl at 2.58 to 2.65 Å (Cd–Cl–Cl 107°)"}, "shortest_distances_of_other_pairs_Å": {"Cd–Fe": 3.41}, "lowest_mixture_of_other_formulas": [{"formula": "Cl2", "space_group": "Cmce", "share_of_atoms": 0.562, "formation_energy_eV_per_atom": -0.207, "structure_is_from": "the Materials Project"}, {"formula": "FeCl3", "space_group": "R-3", "share_of_atoms": 0.25, "formation_energy_eV_per_atom": -1.153, "structure_is_from": "the Materials Project"}, {"formula": "CdCl2", "space_group": "R-3m", "share_of_atoms": 0.188, "formation_energy_eV_per_atom": -1.429, "structure_is_from": "the Materials Project"}], "energy_above_that_mixture_meV_per_atom": 96}, "notes_on_the_results": {"notes": ["The crystal's relaxation moved far from the starting structure.", "Through its 6 Cl, Cd shares an edge with 1 Fe. Through its 4 Cl, Fe shares an edge with 1 Cd.", "The strongest bonds, judged by their lengths, form separate CdFeCl₆ and Cl₂ groups, and the shortest contact between those is Cl–Cl at 2.58 Å.", "Started from a learned potential's guess instead, DFT relaxes the crystal into another form, which isn't clearly lower.", "The formation energy is relative to hcp Cd, ferromagnetic bcc Fe and Cl₂ molecules."]}, "run_times": {"relaxation_and_ground_state": ["The learned potential PET-OMat, first guess at the structure, which DFT may not use (16 atoms): 9 s on 4 vCPUs (AMD EPYC).", "r²SCAN+rVV10 single point, 28 runs: from 5 s (16 atoms, 32 k-points, light settings) to 43 s (16 atoms, 144 k-points, spin-polarised) on 16 vCPUs, summing to 10 min.", "r²SCAN+rVV10 relaxation, 10 runs (spin-polarised): from 10 s (16 atoms, 24 k-points, 2 steps) to 4.2 min (16 atoms, 90 k-points, 19 steps) on 16 vCPUs, summing to 13 min.", "r²SCAN+rVV10 single point with band energies, 2 runs (32 atoms, 48 k-points, spin-polarised): 2.0 min (bands at 36 k-points) and 3.4 min (bands at 100 k-points) on 16 vCPUs (Intel Xeon).", "Together these used 7.7 vCPU-hours."]}}